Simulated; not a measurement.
{"formula": "MgHg3Te4", "space_group": "I-42m", "property": "orbital make-up of the electronic states", "method": {"name": "r²SCAN+rVV10, with Löwdin's projections of the states", "program": "our DFT code", "known_error": "In our tests on 61 crystals, our DFT code and VASP agreed within 0.05 eV on a centre and 1 point on a share nine times in ten, but another choice of orbitals often changes a share by 10 to 60% of itself, and typically moves a centre by 0.1 eV, or by 0.3 for an early metal's d and 0.7 for a metal's p."}, "notes": ["Our DFT code projects the states on free atoms' orbitals, made orthogonal by Löwdin's method, and our own script averages over energy, so counts and shares are approximate.", "A shell's centre is the mean energy of the middle 80% of its filled states, over all its element's atoms, and its marks are the means around their 10% and 90% points. Its count includes its share of the bonds, so a formally empty shell has one too.", "Energies are from the valence-band top, and states are counted down to −17 eV. A shell may have gaps between its marks, so its centre is a mean and needn't be a level. Weight in a distant band can pull a mark far out, and the centre too.", "The shares of the highest filled and the lowest empty state are means over any states that are degenerate with them. Those within 0.3 eV can differ, since a flatter band nearby can outweigh that state.", "These states are calculated without spin–orbit coupling, which would split Hg 5d and Te 5p, and could mix or swap the make-up of the band edges.", "The remaining notes are on the crystal's structure and ground state.", "The ground state's two gaps alone don't show whether spin–orbit coupling has inverted the bands.", "With spin–orbit coupling a gap in r²SCAN+rVV10 is usually too narrow, unless the bands are inverted, so it needn't be nearer the real one than the gap without."], "caution": "Some of these results are doubtful; see the notes after them.", "structure": {"cell": {"a": 6.502, "c": 13.008}, "sites": [["Mg", "2a", 0, 0, 0], ["Hg", "2b", 0, 0, 0.5], ["Hg", "4d", 0, 0.5, 0.25], ["Te", "8i", 0.2471, 0.2471, 0.1236]], "relaxed_in": "r²SCAN+rVV10", "starting_structure": "a calculated one from the Alexandria database"}, "values": {"filled_shells": {"Hg 5d": {"electrons_per_atom": 10.0, "centre_eV": -6.8, "lower_mark_eV": -7.1, "upper_mark_eV": -6.1}, "Te 5s": {"electrons_per_atom": 1.9, "centre_eV": -11.06, "lower_mark_eV": -11.4, "upper_mark_eV": -7.6}, "Te 5p": {"electrons_per_atom": 5.0, "centre_eV": -2.17, "lower_mark_eV": -5.4, "upper_mark_eV": -0.7}}, "shares_within_0.3_eV_of_the_valence_band_top_percent": {"Te 5p": 89, "Hg 5d": 7, "the rest": 3}, "shares_within_0.3_eV_of_the_conduction_band_bottom_percent": {"Te 5s": 21, "Te 5p": 21, "Hg 5d": 1, "the rest": 57}, "shares_of_the_highest_filled_state_percent": {"Te 5p": 90, "Hg 5d": 8, "the rest": 2}, "shares_of_the_lowest_empty_state_percent": {"Te 5s": 26, "Te 5p": 8, "the rest": 66}}, "ground_state": {"method": "r²SCAN+rVV10", "program": "our DFT code", "energy_above_hull_meV_per_atom": 13, "magnetic_order": "none"}, "notes_on_the_results": {"notes": ["At the conduction-band bottom the band is so light that few k-points lie near it, so the shares within 0.3 eV of it may be off by 10 points.", "The rest of the states lies in shells that aren't named, such as most elements' outer s, or in no orbital, as between the atoms. At the conduction-band bottom it is so large that the named shells are a poor description. Most metals' empty p shells aren't projected on, so their neighbours' counts and shares take in part of that weight.", "The remaining notes are on the crystal's structure and ground state.", "In r²SCAN+rVV10, a gap as narrow as this crystal's is often half the real one, or less."]}, "run_times": {"this_property": ["Our DFT code, r²SCAN+rVV10 single point with density of states (8 atoms, 5×5×5 k-mesh, 10×10×10 k-mesh for the density of states): 27 s on 16 vCPUs (AMD EPYC)."]}}